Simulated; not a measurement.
{"formula": "SiICl2", "space_group": "C2/m", "property": "band gap", "method": {"name": "HSE06, without phonons or spin–orbit coupling, but for the values that name the coupling", "program": "dft", "known_error": "In our tests on crystals of molecules or rare-gas atoms, HSE06's gap was 2 to 4.6 eV narrower than our G₀W₀'s and 3.8 narrower than one measured band gap, though 0.3 above one edge of absorption."}, "notes": ["HSE06's band edges were sought on its k-mesh, at points where the ground state's bands lie at or near their edges, and where its own levels pointed to a narrower gap. So a place that symmetry doesn't fix is usually taken from those bands, and is only rough.", "The change that spin–orbit coupling makes to the gap is from HSE06 made self-consistent with it.", "Coordinates of k are in the reciprocal axes of the conventional cell."], "values": {"band_gap_eV": 4.55, "gap_type": "indirect", "valence_top_at": "zone-boundary point k = (0.5, 0.5, −0.5)", "conduction_bottom_at": "zone-boundary point k = (0, 1, 0.5)", "least_direct_gap_eV": 4.72, "least_direct_gap_at": "near k = (0.29, 1, −0.35)", "band_gap_with_spin_orbit_eV": 4.43, "least_direct_gap_with_spin_orbit_eV": 4.6}, "structure": {"cell": {"a": 6.806, "b": 11.114, "c": 7.665, "beta": 108.93}, "sites": [["Si", "4i", 0.0512, 0, 0.1606], ["I", "4i", 0.2571, 0, 0.7469], ["Cl", "8j", 0.2266, 0.1501, 0.2564]], "relaxed_in": "r²SCAN+rVV10", "starting_structure": "a calculated one, made by putting other elements into a structure from the Materials Project or the Crystallography Open Database and relaxing it with the learned potential PET-OMat"}, "ground_state": {"method": "r²SCAN+rVV10", "program": "dft", "energy_above_hull_meV_per_atom": 42, "band_gap_eV": 3.9, "band_gap_with_spin_orbit_eV": 3.79, "magnetic_order": "none"}, "run_times": {"this_property": ["HSE06 single point with band energies, 2 runs (8 atoms): 5 s (18 k-points, bands at 4 k-points) and 14 s (3×3×3 k-mesh, bands at 8 k-points) on 16 vCPUs.", "HSE06+SOC single point with band energies (8 atoms, 18 k-points, bands at 4 k-points): 49 s on 16 vCPUs (Intel Xeon).", "Together these used 18 vCPU-minutes."]}}